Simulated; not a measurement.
{"formula": "LaNpO2Cl2", "space_group": "P4mm", "property": "effective masses", "method": {"name": "r²SCAN without spin–orbit coupling or phonons, as the bare bands' conductivity masses, averaged over each edge's carriers at 300 K", "program": "The DFT code and BoltzTraP2 26.3.1"}, "notes": ["A carrier's mass is the harmonic mean over directions.", "The distance to the next band is the least at one k-point, among the states within 0.1 eV of the edge.", "The masses are averaged over magnetic domains.", "The moments are held in their order, which a real crystal may have lost at 300 K. Another order, even of nearly the same energy, can halve or double a heavy mass.", "Values are capped at 50 mₑ. A heavier mass is only rough, and the interpolation's noise can make it far too light.", "In reality an actinide's 5f bands are much changed by spin–orbit coupling and by correlation, which are left out, so the figures for any edge that is made of them are only a rough guide.", "The remaining notes are on the crystal's structure and ground state.", "A partly filled 5f shell has several states in r²SCAN, and a calculation can end in one that is up to 0.1 eV per atom above the lowest, with another gap and another ranking of the magnetic orders.", "The ground state's moments on neptunium are the spins alone, without the orbital moments that spin–orbit coupling brings. The real moments on neptunium, and their order, may be quite different, or they may vanish.", "r²SCAN puts the filled 5f levels of neptunium too high and the empty ones too low, so the real gap may be much wider than r²SCAN's, as it was by 1.5 to 2 eV in our tests of three dioxides.", "With spin–orbit coupling a gap in r²SCAN is usually too narrow, so it needn't be nearer the real one than the gap without.", "r²SCAN can choose the wrong magnetic order, or give one to a crystal that really has none."], "caution": "Some of these results are doubtful; see the notes after them.", "structure": {"cell": {"a": 4.063, "c": 6.92}, "sites": [["La", "1a", 0, 0, 0], ["Np", "1b", 0.5, 0.5, 0.3542], ["O", "2c", 0.5, 0, 0.1798], ["Cl", "1a", 0, 0, 0.5426], ["Cl", "1b", 0.5, 0.5, 0.8063]], "relaxed_in": "r²SCAN", "starting_structure": "a calculated one from the Open Quantum Materials Database"}, "values": {"electron_mass_mₑ": 5.5, "electron_masses_by_direction_mₑ": {"in the ab plane": 4.0, "along c": 19}, "electron_density_of_states_mass_mₑ": 3.7, "effective_density_of_conduction_states_at_300_K_per_cm3": 1.8e+20, "distance_to_the_next_conduction_band_of_its_spin_eV": 0.01, "hole_mass_mₑ": 11, "hole_masses_by_direction_mₑ": {"in the ab plane": 7.2, "along c": "over 50"}, "hole_density_of_states_mass_mₑ": 13, "effective_density_of_valence_states_at_300_K_per_cm3": 1.2e+21, "distance_to_the_next_valence_band_of_its_spin_eV": 0.21}, "ground_state": {"method": "r²SCAN", "program": "dft", "energy_above_hull_meV_per_atom": 33, "magnetic_order": "antiferromagnetic"}, "notes_on_the_results": {"notes": ["Spin–orbit coupling, which is left out, takes much of r²SCAN's gap, so the real masses may be far from these, and even several times lighter.", "Holes: 7.20 mₑ in the ab plane and 240 along c, with a harmonic mean of 10.6. Their density-of-states mass, with all bands and valleys, is 13.0 mₑ. At the edge's own wavevector, the next band of its spin lies 0.24 eV lower. Among the states within 0.1 eV of the edge, that vertical distance falls to about 0.21 eV.", "The gap of these bands, 1.23 eV, is well under HSE06's, 2.71, so their edges may be other states than the real ones, or have other shapes.", "The magnetic cell is twice as large as the crystal's primitive cell. That folds the bands, so the next band can be the same one, brought from another wavevector."], "on_the_method": {"known_error": "We have no test on magnets or on bands as narrow as its electrons' and holes', whose masses depend strongly on the functional, and whose real carriers often hop as small polarons."}}, "run_times": {"this_property": ["r²SCAN single point with band energies, 5 runs (12 atoms, 168 k-points, spin-polarised): from 24 s (bands at 54 k-points) to 86 s (bands at 320 k-points) on 16 vCPUs (Intel Xeon), summing to 4.5 min.", "BoltzTraP2, band interpolation and Boltzmann transport (12 atoms, 14 bands, 187 irreducible k-points): 6 s on 4 vCPUs (AMD EPYC).", "Together these used 73 vCPU-minutes."]}}